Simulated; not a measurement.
{"formula": "C38H8F20Mo2N2O8", "space_group": "P-1", "property": "orbital make-up of the electronic states", "method": {"name": "r²SCAN+rVV10, with Löwdin's projections of the states", "program": "our DFT code", "known_error": "In our tests on 61 crystals, our DFT code and VASP agreed within 0.05 eV on a centre and 1 point on a share nine times in ten, but another choice of orbitals often changes a share by 10 to 60% of itself, and typically moves a centre by 0.1 eV, or by 0.3 for an early metal's d and 0.7 for a metal's p."}, "notes": ["Our DFT code projects the states on free atoms' orbitals, made orthogonal by Löwdin's method, and our own script averages over energy, so counts and shares are approximate.", "A shell's centre is the mean energy of the middle 80% of its filled states, over all its element's atoms, and its marks are the means around their 10% and 90% points. Its count includes its share of the bonds, so a formally empty shell has one too.", "Energies are from the valence-band top, and states are counted down to −12 eV. A shell may have gaps between its marks, so its centre is a mean and needn't be a level. Weight in a distant band can pull a mark far out, and the centre too.", "The shares of the highest filled and the lowest empty state are means over any states that are degenerate with them. Those within 0.3 eV can differ, since a flatter band nearby can outweigh that state.", "The rest of the states lies in shells that aren't named, such as most elements' outer s, or in no orbital, as between the atoms. Most metals' empty p shells aren't projected on, so their neighbours' counts and shares take in part of that weight.", "The remaining notes are on the crystal's structure and ground state.", "The gap in r²SCAN+rVV10 is typically 20 to 30% too narrow, by our tests."], "caution": "Some of these results are doubtful; see the notes after them.", "values": {"filled_shells": {"N 2p": {"electrons_per_atom": 3.3, "centre_eV": -5.05, "lower_mark_eV": -8.9, "upper_mark_eV": -2.3}, "H 1s": {"electrons_per_atom": 0.6, "centre_eV": -7.03, "lower_mark_eV": -10.2, "upper_mark_eV": -4.3}, "Mo 4d": {"electrons_per_atom": 4.5, "centre_eV": -1.91, "lower_mark_eV": -7.1, "upper_mark_eV": -0.1}, "C 2p": {"electrons_per_atom": 2.2, "centre_eV": -6.78, "lower_mark_eV": -10.7, "upper_mark_eV": -2.3}, "O 2p": {"electrons_per_atom": 4.6, "centre_eV": -5.58, "lower_mark_eV": -9.2, "upper_mark_eV": -3.2}, "F 2p": {"electrons_per_atom": 5.0, "centre_eV": -7.68, "lower_mark_eV": -10.6, "upper_mark_eV": -5.0}}, "shares_within_0.3_eV_of_the_valence_band_top_percent": {"Mo 4d": 66, "C 2p": 16, "N 2p": 6, "O 2p": 2, "F 2p": 1, "H 1s": 1, "the rest": 8}, "shares_within_0.3_eV_of_the_conduction_band_bottom_percent": {"C 2p": 68, "N 2p": 26, "Mo 4d": 2, "the rest": 4}, "shares_of_the_highest_filled_state_percent": {"Mo 4d": 67, "C 2p": 29, "F 2p": 2, "N 2p": 1, "the rest": 2}, "shares_of_the_lowest_empty_state_percent": {"C 2p": 68, "N 2p": 26, "Mo 4d": 2, "the rest": 4}}, "structure": {"cell": {"a": 8.714, "b": 9.53, "c": 11.055, "alpha": 99.99, "beta": 93.49, "gamma": 101.09}, "sites": [["N", "2i", 0.2465, 0.2514, 0.0164], ["H", "2i", 0.0769, 0.0843, 0.9149], ["H", "2i", 0.242, 0.902, 0.8999], ["H", "2i", 0.3834, 0.7614, 0.8947], ["H", "2i", 0.4322, 0.4048, 0.1133], ["Mo", "2i", 0.0515, 0.4138, 0.0205], ["C", "2i", 0.0531, 0.3301, 0.5649], ["C", "2i", 0.0799, 0.2945, 0.4423], ["C", "2i", 0.1097, 0.4829, 0.7751], ["C", "2i", 0.143, 0.4516, 0.6434], ["C", "2i", 0.1973, 0.1136, 0.9573], ["C", "2i", 0.2017, 0.3815, 0.3973], ["C", "2i", 0.2388, 0.7009, 0.1332], ["C", "2i", 0.2623, 0.5377, 0.596], ["C", "2i", 0.2927, 0.504, 0.4739], ["C", "2i", 0.2918, 0.0116, 0.9485], ["C", "2i", 0.3234, 0.9463, 0.2688], ["C", "2i", 0.3562, 0.8111, 0.2183], ["C", "2i", 0.3953, 0.2921, 0.0671], ["C", "2i", 0.3832, 0.107, 0.6699], ["C", "2i", 0.4198, 0.9745, 0.6212], ["C", "2i", 0.4323, 0.0509, 0.3493], ["C", "2i", 0.447, 0.0522, 0.0029], ["C", "2i", 0.4979, 0.1974, 0.0624], ["C", "2i", 0.5051, 0.7871, 0.2528], ["O", "2i", 0.0429, 0.5886, 0.8097], ["O", "2i", 0.1322, 0.7444, 0.074], ["O", "2i", 0.1427, 0.3991, 0.8444], ["O", "2i", 0.2437, 0.5667, 0.1211], ["F", "2i", -0.0063, 0.1771, 0.3687], ["F", "2i", 0.0616, 0.7552, 0.3911], ["F", "2i", 0.184, 0.9783, 0.2463], ["F", "2i", 0.2355, 0.3446, 0.2827], ["F", "2i", 0.2409, 0.1307, 0.6421], ["F", "2i", 0.3157, 0.8744, 0.5436], ["F", "2i", 0.3547, 0.6521, 0.6707], ["F", "2i", 0.3929, 0.1732, 0.4033], ["F", "2i", 0.4122, 0.5838, 0.4304], ["F", "2i", 0.4529, 0.337, 0.7917]], "relaxed_in": "r²SCAN+rVV10", "starting_structure": "a measured one from the Crystallography Open Database"}, "ground_state": {"method": "r²SCAN+rVV10", "program": "our DFT code", "energy_above_hull_meV_per_atom": 365, "magnetic_order": "none"}, "notes_on_the_results": {"notes": ["What a shell has below the lowest energy that is counted, as in the 2s bands of N, O and F, is left out, so its count can be short. That limit may run through a band here, so the marks and centres of H 1s, C 2p and F 2p may depend on it.", "The remaining notes are on the crystal's structure and ground state.", "Its volume ends 7% smaller than in the measured structure from which it began. The calculation leaves out thermal and zero-point expansion."]}, "run_times": {"this_property": ["Our DFT code, r²SCAN+rVV10 single point with density of states (78 atoms, 3×3×3 k-mesh, 210-point k-mesh for the density of states): 5.3 min on 16 vCPUs (AMD EPYC)."]}}